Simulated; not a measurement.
{"formula": "Sc8CuGa2", "space_group": "C2/m", "property": "relaxed structure and formation energy", "method": {"name": "r²SCAN", "program": "dft", "known_error": "On alloys and other crystals with few anions or none in our tests, it missed measured formation enthalpies by 0.05 eV per atom and volumes by 1.5% on average. Its competing phases and elements may have used any of our builds. Put on one zero, their energies agreed within 0.13 meV per atom in nine of ten, but about one magnetic run in fifty ended in another state."}, "notes": ["The hull is built from a list of measured and predicted phases of these elements, in the same method. Most of those were relaxed by a learned potential and then loosely by DFT, which in a few left the potential's cell as it was.", "In our tests the cohesive energies of 22 transition metals missed by 0.4 eV per atom on average, and a compound carries its elements' errors in proportion.", "The states at the Fermi level are averaged over about 0.1 eV.", "A label such as Sc1 counts that element's sites, in the structure's order.", "The formation energy is relative to hcp Sc (ferromagnetic in r²SCAN, unlike the real metal; the moments lower that metal by about 40 meV per Sc atom), fcc Cu and α-Ga.", "Our list of phases has no other structure of this formula, so none was compared."], "caution": "Some of these results are doubtful; see the notes after them.", "structure": {"cell": {"a": 16.936, "b": 4.611, "c": 6.195, "beta": 104.79}, "sites": [["Sc", "4i", 0.0918, 0, 0.4598], ["Sc", "4i", 0.1553, 0, 0.9728], ["Sc", "4i", 0.2921, 0, 0.6923], ["Sc", "4i", 0.4779, 0, 0.2212], ["Cu", "2a", 0, 0, 0], ["Ga", "4i", 0.3152, 0, 0.2624]], "relaxed_in": "r²SCAN", "before_relaxation": {"source": "a calculated one from the Alexandria database", "space_group": "C2/m", "cell": {"a": 16.903, "b": 4.645, "c": 6.178, "beta": 103.42}, "sites": [["Sc", "4i", 0.0921, 0, 0.4614], ["Sc", "4i", 0.1549, 0, 0.9727], ["Sc", "4i", 0.2941, 0, 0.6954], ["Sc", "4i", 0.4788, 0, 0.2264], ["Cu", "2a", 0, 0, 0], ["Ga", "4i", 0.3128, 0, 0.2557]]}}, "values": {"formation_energy_eV_per_atom": -0.284, "energy_above_hull_meV_per_atom": 68, "cohesive_energy_eV_per_atom": 4.08, "band_gap_eV": 0.0, "states_at_fermi_level_per_eV_per_atom": 0.65, "unenhanced_sommerfeld_coefficient_mJ_per_K2_per_mol_of_atoms": 1.54, "density_g_per_cm3": 3.99, "volume_Å3_per_atom": 21.26, "magnetic_order": "antiferromagnetic", "kind_of_order_is_decided_in_this_method": false, "net_moment_μB_per_formula_unit": 0.0, "dimensions_of_bonding": 3, "is_polar": false, "nearest_neighbours_Å": {"Sc–Cu": 2.68, "Sc–Ga": 2.79}, "neighbours": {"Sc1": "1 Cu at 2.88 Å, 2 Ga at 3.06 Å and 10 Sc at 3.08 to 3.45 Å", "Sc2": "1 Cu at 2.68 Å, 3 Ga at 2.84 Å and 7 Sc at 3.08 to 3.45 Å", "Sc3": "4 Ga (1 at 2.79, 2 at 2.99 and 1 at 3.45 Å) and 8 Sc at 3.08 to 3.36 Å", "Sc4": "2 Cu at 2.76 Å, 1 Ga at 2.83 Å and 8 Sc at 3.02 to 3.44 Å", "Cu": "8 Sc (2 at 2.68, 4 at 2.76 and 2 at 2.88 Å) [cube]", "Ga": "10 Sc (9 at 2.79 to 3.06 and 1 at 3.45 Å)"}, "lowest_mixture_of_other_formulas": [{"formula": "Sc2Ga", "space_group": "P6_3/mmc", "share_of_atoms": 0.545, "formation_energy_eV_per_atom": -0.543, "structure_is_by_analogy": true}, {"formula": "Sc2Cu", "space_group": "Pnma", "share_of_atoms": 0.273, "formation_energy_eV_per_atom": -0.205, "structure_is_by_analogy": true}, {"formula": "Sc", "share_of_atoms": 0.182}], "energy_above_that_mixture_meV_per_atom": 68}, "notes_on_the_results": {"notes": ["DFT reaches this structure both by itself and after a learned potential has taken the relaxation's first steps. No distortion of lower symmetry was looked for, except any that an order of spins or orbitals brings, so the crystal may be unstable against one.", "The magnetic order is undecided, since the lowest states are too close to rank with confidence. DFT often gives a metal weak moments that the real one lacks, so this one's may not be real."]}, "run_times": {"relaxation_and_ground_state": ["The learned potential PET-MAD, first guess at the structure, which DFT may not use (11 atoms): 10 s on 4 vCPUs (AMD EPYC).", "r²SCAN single point, 3 runs (11 atoms): from 17 s (200 k-points, light settings) to 31 s (48 k-points, spin-polarised) on 4 vCPUs (AMD EPYC), summing to 78 s.", "r²SCAN single point, 33 runs (spin-polarised): from 11 s (11 atoms, 200 k-points, light settings) to 3.5 min (22 atoms, 120 k-points, light settings) on 16 vCPUs (AMD EPYC), summing to 36 min.", "r²SCAN relaxation, 3 runs (spin-polarised): from 27 s (11 atoms, 72 k-points, 5 steps) to 2.3 min (22 atoms, 196 k-points, 5 steps) on 16 vCPUs (AMD EPYC), summing to 3.8 min.", "r²SCAN single point with band energies (22 atoms, 196 k-points, bands at 161 k-points, spin-polarised): 81 s on 16 vCPUs (AMD EPYC).", "Together these used 11 vCPU-hours."]}}